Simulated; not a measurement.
{"formula": "CsTmZnTe3", "space_group": "Cmcm", "property": "relaxed structure and ground state", "method": {"name": "PBE", "program": "our DFT code", "in_general": "The crystal is relaxed with density functional theory in our DFT code, a plane-wave PAW code, using PBE, a GGA functional, with spin. DFT starts from a learned potential's guess (PET-MAD or PET-OMat) where that lies near the starting structure, and from the starting structure too where the guess goes far. A few collinear magnetic orders are tried wherever a moment survives, and the relaxation keeps the starting symmetry unless such an order lowers it. All this is at 0 K, for perfectly ordered crystals, without zero-point energy, spin–orbit coupling, a Hubbard U or long-range dispersion forces.", "caveats": ["Holding 4f in the core can leave false steps in formation energy against La and Lu, which keep it in the valence. We haven't measured them in PBE. A frozen 4f shell overstates the lanthanides' contraction. In our r²SCAN tests against measured cells, insulators' volumes were typically 2% too large with Pr or Nd and 1 to 2% too small with Dy to Tm, against 0.5% too large with Y, La or Lu.", "Spin–orbit coupling, which is left out, may narrow this gap. In our tests on 257 tellurides, pooled over methods from PBE and r²SCAN to hybrids and G₀W₀, it took 0.2 eV off the gap in the median, and up to 0.6.", "Our PAW files hold the 4f electrons of Tm in the core, as those of a trivalent ion, so its 4f moments and levels are left out unless a method treats that shell by name."]}, "notes": ["Tm is calculated as trivalent, with its 4f electrons held in the core, so their moment and levels are left out. Its PAW file is pslibrary's, regenerated by Quantum ESPRESSO 7.5's atomic code with an added f projector that was set by agreement with VASP.", "Holding 4f in the core can leave false steps in formation energy against La and Lu, which keep it in the valence. We haven't measured them in PBE. A frozen 4f shell overstates the lanthanides' contraction. In our r²SCAN tests against measured cells, insulators' volumes were typically 2% too large with Pr or Nd and 1 to 2% too small with Dy to Tm, against 0.5% too large with Y, La or Lu."], "structure": {"cell": {"a": 4.403, "b": 17.338, "c": 11.635}, "sites": [["Cs", "4c", 0, 0.2517, 0.25], ["Tm", "4a", 0, 0, 0], ["Zn", "4c", 0, 0.5356, 0.25], ["Te", "4c", 0, 0.94, 0.25], ["Te", "8f", 0, 0.3829, 0.5566]], "relaxed_in": "PBE", "starting_structure": "a measured one from the Crystallography Open Database", "before_relaxation": {"space_group": "Cmcm", "cell": {"a": 4.347, "b": 16.712, "c": 11.516}, "sites": [["Cs", "4c", 0, 0.2551, 0.25], ["Tm", "4a", 0, 0, 0], ["Zn", "4c", 0, 0.5396, 0.25], ["Te", "4c", 0, 0.9411, 0.25], ["Te", "8f", 0, 0.3784, 0.5545]]}}, "values": {"volume_Å3_per_atom": 37.01, "density_g_per_cm3": 5.61, "formation_energy_eV_per_atom": -1.093, "band_gap_eV": 1.4, "least_direct_gap_eV": 1.4, "magnetic_order_without_4f_moments": "none"}, "measured": ["Measured at 153 K: a = 4.347 Å, b = 16.712 Å and c = 11.516 Å (Yao et al., Inorganic Chemistry, 2004; COD 4312037). The relaxed volume is 6.2% larger. In the measured cell, the relaxed fractional coordinates put every atom within 0.08 Å of its measured place."], "notes_on_the_results": {"notes": ["Relaxed CsTmZnTe₃: space group Cmcm, 12 atoms in the primitive cell, 37.01 Å³ per atom, 5.61 g/cm³", "Neighbours: Cs has 8 Te (4 at 3.92, 2 at 3.94 and 2 at 4.23 Å). Tm has 6 Te (4 at 3.07 and 2 at 3.09 Å) [TmTe₆ octahedron]. Zn has 4 Te (2 at 2.66 and 2 at 2.76 Å) [ZnTe₄ tetrahedron, angles 106 to 116°]. Te1 has 2 Zn at 2.76 Å (106° apart), 2 Tm at 3.09 Å and 2 Cs at 3.94 Å. Te2 has 1 Zn at 2.66 Å, 2 Tm at 3.07 Å and 3 Cs (2 at 3.92 and 1 at 4.23 Å). The shortest Tm–Zn distance is 3.70 Å.", "Formation energy: −1.093 eV per atom, from bcc Cs (space group Im-3m), hcp Tm (space group P6_3/mmc), hcp Zn (space group P6_3/mmc) and trigonal Te (space group P3_121).", "Magnetism: no moments survive from a start with parallel spins. Tm's 4f moment is left out, since its 4f electrons are held in the core.", "Band gap (PBE): 1.40 eV, direct, at Γ. Spin–orbit coupling, which is left out, may narrow this gap. In our tests on 257 tellurides, pooled over methods from PBE and r²SCAN to hybrids and G₀W₀, it took 0.2 eV off the gap in the median, and up to 0.6."]}, "run_times": {"this_calculation": ["Our DFT code, PBE single point (12 atoms, 24 k-points, spin-polarised): 29 s on 4 vCPUs (Intel Xeon).", "Our DFT code, PBE relaxation (12 atoms, 24 k-points, 10 steps): 82 s on 4 vCPUs (Intel Xeon).", "Our DFT code, PBE relaxation (12 atoms, 120 k-points, 3 steps): 12 s on 16 vCPUs (AMD EPYC).", "Our DFT code, PBE single point with band energies, 2 runs (12 atoms, 24 k-points): 13 s (bands at 4 k-points) and 29 s (bands at 48 k-points) on 4 vCPUs (Intel Xeon).", "Together these used 13 vCPU-minutes."]}}